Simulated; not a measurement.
{"formula": "GaPSe4", "space_group": "P222", "property": "relaxed structure and formation energy", "method": {"name": "r²SCAN+rVV10", "program": "dft", "known_error": "On crystals of molecules or chains in our tests, it missed measured formation enthalpies by 0.07 eV per atom and volumes by 3% on average. Its competing phases and elements may have used any of our builds. Put on one zero, their energies agreed within 0.13 meV per atom in nine of ten, but about one magnetic run in fifty ended in another state."}, "notes": ["A learned potential took the relaxation's first steps, and DFT finished it. No distortion of lower symmetry was looked for, except any that an order of spins or orbitals brings, so the crystal may be unstable against one.", "The hull is built from a list of measured and predicted phases of these elements, in the same method. Most of those were relaxed by a learned potential and then loosely by DFT, which in a few left the potential's cell as it was.", "A label such as Ga1 counts that element's sites, in the structure's order.", "The gap in r²SCAN+rVV10 is typically 20 to 30% too narrow, by our tests."], "structure": {"cell": {"a": 6.074, "b": 6.089, "c": 9.105}, "sites": [["Ga", "1a", 0, 0, 0], ["Ga", "1g", 0, 0.5, 0.5], ["P", "1b", 0.5, 0, 0], ["P", "1d", 0, 0, 0.5], ["Se", "4u", 0.2124, 0.2295, 0.3708], ["Se", "4u", 0.2723, 0.2181, 0.875]], "relaxed_in": "r²SCAN+rVV10", "before_relaxation": {"source": "a calculated one from the Open Quantum Materials Database", "space_group": "P222", "cell": {"a": 6.127, "b": 6.137, "c": 10.23}, "sites": [["Ga", "1a", 0, 0, 0], ["Ga", "1g", 0, 0.5, 0.5], ["P", "1b", 0.5, 0, 0], ["P", "1d", 0, 0, 0.5], ["Se", "4u", 0.2079, 0.2265, 0.3808], ["Se", "4u", 0.2735, 0.2112, 0.8831]]}}, "values": {"formation_energy_eV_per_atom": -0.302, "energy_above_hull_meV_per_atom": 45, "cohesive_energy_eV_per_atom": 3.2, "band_gap_eV": 1.84, "gap_is_direct": false, "least_direct_gap_eV": 1.91, "density_g_per_cm3": 4.11, "volume_Å3_per_atom": 28.06, "magnetic_order": "none", "dimensions_of_bonding": 1, "is_polar": false, "nearest_neighbours_Å": {"P–Se": 2.23, "Ga–Se": 2.4}, "neighbours": {"Ga1": "4 Se at 2.41 Å [GaSe₄ tetrahedron, angles 93 to 124°]", "Ga2": "4 Se at 2.40 Å [GaSe₄ tetrahedron, angles 93 to 121°]", "P1": "4 Se at 2.23 Å", "P2": "4 Se at 2.24 Å", "Se1": "1 P at 2.24 Å and 1 Ga at 2.40 Å (P–Se–Ga 82°)", "Se2": "1 P at 2.23 Å and 1 Ga at 2.41 Å (P–Se–Ga 82°)"}, "lowest_mixture_of_other_formulas": [{"formula": "Ga2Se3", "space_group": "Cc", "share_of_atoms": 0.417, "formation_energy_eV_per_atom": -0.694, "structure_is_from": "the Materials Project"}, {"formula": "P2Se7", "space_group": "P-1", "share_of_atoms": 0.375, "formation_energy_eV_per_atom": -0.041, "structure_is_by_analogy": true}, {"formula": "P2Se3", "space_group": "P2_1/c", "share_of_atoms": 0.208, "formation_energy_eV_per_atom": -0.069, "structure_is_by_analogy": true}], "energy_above_that_mixture_meV_per_atom": 17}, "notes_on_the_results": {"notes": ["Through its 4 Se, each Ga shares edges with 2 P. Through its 4 Se, each P shares edges with 2 Ga.", "The strongest bonds, judged by their lengths, form chains, and the shortest contact between those is Se–Se at 3.54 Å.", "The formation energy is relative to α-Ga, black P (measured enthalpies usually start from red P or else from white P, which lies higher) and trigonal Se.", "The crystal lies 45 meV per atom above another structure of this formula, one built by analogy with a form of GaPS₄, in space group P2_1/c. That structure has a formation energy of −0.347 eV per atom and 26.4 Å³ per atom, and is listed with 24 atoms in its primitive cell. On its own mesh of k-points, that structure's gap is 1.6 eV in r²SCAN+rVV10.", "No moments survive from a start with parallel spins.", "The band gap is indirect, from the zone-boundary point k = (0, 0.5, 0) to Γ. The least direct gap lies at the zone-boundary point k = (0, 0.5, 0). Here k is in the reciprocal axes of the conventional cell."]}, "run_times": {"relaxation_and_ground_state": ["The learned potential PET-MAD, first guess at the structure, which DFT may not use (12 atoms): 16 s on 4 vCPUs (AMD EPYC).", "r²SCAN+rVV10 single point (12 atoms, 36 k-points, spin-polarised): 25 s on 4 vCPUs (AMD EPYC).", "r²SCAN+rVV10 relaxation, 3 runs (12 atoms): from 7 s (36 k-points, 2 steps) to 14 s (36 k-points, 7 steps) on 16 vCPUs (AMD EPYC), summing to 31 s.", "r²SCAN+rVV10 single point with band energies (12 atoms, 36 k-points, bands at 66 k-points): 13 s on 16 vCPUs (AMD EPYC).", "r²SCAN+rVV10 single point with band energies (12 atoms, 36 k-points, bands at 26 k-points): 26 s on 4 vCPUs (AMD EPYC).", "Together these used 16 vCPU-minutes."]}}